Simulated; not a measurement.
{"formula": "Rb4CeY3Te8", "space_group": "R-3m", "property": "orbital make-up of the electronic states", "method": {"name": "r²SCAN+rVV10, with Löwdin's projections of the states", "program": "our DFT code", "known_error": "In our tests on 61 crystals, our DFT code and VASP agreed within 0.05 eV on a centre and 1 point on a share nine times in ten, but another choice of orbitals often changes a share by 10 to 60% of itself, and typically moves a centre by 0.1 eV, or by 0.3 for an early metal's d and 0.7 for a metal's p."}, "notes": ["Our DFT code projects the states on free atoms' orbitals, made orthogonal by Löwdin's method, and our own script averages over energy, so counts and shares are approximate.", "A shell's centre is the mean energy of the middle 80% of its filled states, over all its element's atoms, and its marks are the means around their 10% and 90% points. Its count includes its share of the bonds, so a formally empty shell has one too.", "Energies are from the valence-band top, and states are counted down to −12 eV, or −17 for Rb 4p, Ce 5d, Y 4d, Te 5s and Te 5p. A shell may have gaps between its marks, so its centre is a mean and needn't be a level. Weight in a distant band can pull a mark far out, and the centre too.", "The shares of the highest filled and the lowest empty state are means over any states that are degenerate with them. Those within 0.3 eV can differ, since a flatter band nearby can outweigh that state.", "The rest of the states lies in shells that aren't named, such as most elements' outer s, or in no orbital, as between the atoms. Most metals' empty p shells aren't projected on, so their neighbours' counts and shares take in part of that weight.", "The d shells of Ce and Y are wide enough to take in part of the neighbours' states, so their weight in the filled states can be too high.", "These states are calculated without spin–orbit coupling, which would split Ce 4f, Rb 4p and Te 5p.", "The remaining notes are on the crystal's structure and ground state.", "r²SCAN leaves the 4f electron of trivalent Ce at the Fermi level, which can make an insulator a metal. A partly filled 4f shell has several states in r²SCAN, and a calculation can end in one that is up to 0.1 eV per atom above the lowest.", "r²SCAN+rVV10 can choose the wrong magnetic order, or give one to a crystal that really has none."], "caution": "The crystal's structure or ground state is in some doubt; see the notes after the results.", "structure": {"cell": {"a": 9.07, "c": 25.296}, "sites": [["Rb", "3a", 0, 0, 0], ["Rb", "9e", 0.5, 0, 0], ["Ce", "3b", 0, 0, 0.5], ["Y", "9d", 0.5, 0, 0.5], ["Te", "6c", 0, 0, 0.2337], ["Te", "18h", 0.1627, 0.8373, 0.0986]], "relaxed_in": "r²SCAN+rVV10", "starting_structure": "a calculated one from the Alexandria database"}, "values": {"filled_shells": {"Rb 4p": {"electrons_per_atom": 6.0, "centre_eV": -11.78, "lower_mark_eV": -12.0, "upper_mark_eV": -11.3}, "Ce 5d": {"electrons_per_atom": 1.8, "centre_eV": null, "lower_mark_eV": null, "upper_mark_eV": -1.8}, "Ce 4f": {"electrons_per_atom": 1.2, "centre_eV": -0.15, "lower_mark_eV": -1.5, "upper_mark_eV": 0.0}, "Y 4d": {"electrons_per_atom": 1.8, "centre_eV": null, "lower_mark_eV": null, "upper_mark_eV": -1.8}, "Te 5s": {"electrons_per_atom": 1.7, "centre_eV": -10.63, "lower_mark_eV": -11.4, "upper_mark_eV": -10.3}, "Te 5p": {"electrons_per_atom": 4.8, "centre_eV": -2.25, "lower_mark_eV": -3.3, "upper_mark_eV": -1.3}}, "shares_within_0.3_eV_of_the_valence_band_top_percent": {"Ce 4f": 99}, "shares_within_0.3_eV_of_the_conduction_band_bottom_percent": {"Ce 4f": 73, "Y 4d": 15, "Ce 5d": 4, "Te 5p": 3, "the rest": 5}, "shares_of_the_highest_filled_state_percent": {"Ce 4f": 100}, "shares_of_the_lowest_empty_state_percent": {"Y 4d": 59, "Ce 5d": 19, "Te 5p": 6, "the rest": 16}, "other_spins_edge_below_the_valence_band_top_eV": 0.71, "other_spins_edge_above_the_conduction_band_bottom_eV": 0.03, "top_and_bottom_have_opposite_spins": false}, "ground_state": {"method": "r²SCAN+rVV10", "program": "our DFT code", "energy_above_hull_meV_per_atom": 3, "magnetic_order": "ferromagnetic", "kind_of_order_is_decided_in_this_method": false}, "notes_on_the_results": {"notes": ["Part of Ce 5d lies far down, among the s bands, which pull its lower mark down to −9.4 eV, and can pull its centre too, which comes out at −3.05 eV, so neither is given as a value.", "Part of Y 4d lies far down, among the s bands, which pull its lower mark down to −9.0 eV, and can pull its centre too, which comes out at −2.93 eV, so neither is given as a value.", "The highest energy at which Rb 4p holds most of the states is −11.58 eV, and the next band begins 0.25 eV above that.", "The remaining notes are on the crystal's structure and ground state.", "The magnetic order is undecided, since the lowest states are too close to rank with confidence. The spins lie 9.1 Å or more apart and hardly couple, so they would be paramagnetic at all but the lowest temperatures.", "Beside the open 4f shell of trivalent Ce, the gap in r²SCAN+rVV10 usually opens at the 4f levels, and one of this size was typically a third of HSE06's in our tests."]}, "run_times": {"this_property": ["Our DFT code, r²SCAN+rVV10 single point with density of states (16 atoms, 4×4×4 k-mesh, 8×8×8 k-mesh for the density of states, spin-polarised): 3.4 min on 16 vCPUs (Intel Xeon)."]}}